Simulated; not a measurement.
{"formula": "Li4Ni2(HPO4)3(PO4)", "space_group": "P1", "property": "relaxed structure and formation energy", "method": {"name": "r²SCAN+U (U = 2.4 eV on Ni)", "program": "dft", "known_error": "On oxides and halides with a U in our tests, it missed measured formation enthalpies by 0.03 eV per atom and volumes by 1% on average. Its competing phases and elements may have used any of our builds. Put on one zero, their energies agreed within 0.13 meV per atom in nine of ten, but about one magnetic run in fifty ended in another state."}, "notes": ["A learned potential took the relaxation's first steps, and DFT finished it. No distortion of lower symmetry was looked for, except any that an order of spins or orbitals brings, so the crystal may be unstable against one.", "The hull is built from a list of measured and predicted phases of these elements, in the same method. Most of those were relaxed by a learned potential and then loosely by DFT, which in a few left the potential's cell as it was.", "The energies of the metals with a U, and of O₂, F₂ and Cl₂, each have a shift that is fitted to measured formation enthalpies.", "A label such as Li1 counts that element's sites, in the structure's order.", "The formation energy is relative to bcc Li, Ni's fitted energy, H₂ molecules, black P (measured enthalpies usually start from red P or else from white P, which lies higher) and O₂'s fitted energy.", "Its gap is called direct or indirect in the zone of the magnetic cell, which is twice as large as the crystal's primitive cell and folds its bands.", "In our tests on oxides of divalent Mn or Ni, the gap in r²SCAN with a U was mostly too narrow, by up to 1.8 eV.", "r²SCAN+U can choose the wrong magnetic order, or give one to a crystal that really has none."], "caution": "Some of these results are doubtful; see the notes after them.", "values": {"formation_energy_eV_per_atom": -2.107, "energy_above_hull_meV_per_atom": 47, "band_gap_eV": 0.31, "gap_is_direct": false, "least_direct_gap_eV": 0.33, "density_g_per_cm3": 3.08, "volume_Å3_per_atom": 9.82, "magnetic_order": "antiferromagnetic", "kind_of_order_is_decided_in_this_method": true, "net_moment_μB_per_formula_unit": 0.0, "dimensions_of_bonding": 3, "is_polar": true, "nearest_neighbours_Å": {"H–O": 0.97, "P–O": 1.51, "Li–O": 1.91, "Ni–O": 1.95}, "neighbours": {"Li1 and Li2": "5 O (4 at 1.92 to 1.99 and 1 at 2.37 to 2.45 Å)", "Li3": "6 O (4 at 1.93 to 2.06 and 2 at 2.63 to 2.71 Å) [2 more O at 3.18 to 3.24 Å]", "Li4": "5 O (4 at 1.91 to 2.00 and 1 at 2.69 Å) [1 more O at 2.80 Å]", "Ni1": "6 O (3 at 2.07, 2 at 2.08 and 1 at 2.09 Å) [NiO₆ octahedron, angles 81 to 99°]", "Ni2": "6 O at 1.95 to 2.10 Å [NiO₆ octahedron, angles 82 to 99°]", "H1": "1 O at 0.97 Å, facing 1 O at 2.10 Å (O–H···O 129°)", "H2": "1 O at 0.97 Å, facing 1 O at 2.41 Å (O–H···O 159°)", "H3": "1 O at 1.03 Å, facing 1 O at 1.47 Å (O–H···O 174°)", "P1, P2, P3 and P4": "4 O at 1.51 to 1.63 Å", "O1 and O4": "1 P at 1.51 to 1.52 Å, 2 Li (1 at 1.94 and 1 at 2.63 to 2.69 Å) and 1 Ni at 2.08 to 2.10 Å", "O2, O3, O5, O8, O9, O10, O11, O12, O13 and O16": "1 P at 1.51 to 1.57 Å, 1 Li at 1.91 to 1.99 Å and 1 Ni at 1.95 to 2.09 Å", "O6": "1 H at 0.97 Å, 1 P at 1.63 Å and 1 Li at 2.06 Å", "O7 and O14": "1 H at 0.97 to 1.03 Å, 1 P at 1.57 to 1.62 Å and 2 Li (1 at 1.97 to 2.00 and 1 at 2.45 to 2.71 Å)", "O15": "1 H at 1.47 Å (bonded to another atom), 1 P at 1.52 Å and 2 Li at 1.92 and 2.37 Å"}, "shortest_distances_of_other_pairs_Å": {"Li–P": 2.65, "Li–Ni": 2.93, "Li–Li": 3.2}, "lowest_mixture_of_other_formulas": [{"formula": "LiNi2H3P4O14", "space_group": "Cc", "share_of_atoms": 0.414, "formation_energy_eV_per_atom": -2.076, "structure_is_from": "the Materials Project"}, {"formula": "Li3PO4", "space_group": "Pmn2_1", "share_of_atoms": 0.276, "formation_energy_eV_per_atom": -2.662, "structure_is_from": "the Materials Project"}, {"formula": "NiHPO4·H2O", "space_group": "R-3", "share_of_atoms": 0.172, "formation_energy_eV_per_atom": -1.672, "structure_is_by_analogy": true}, {"formula": "LiNiPO4", "space_group": "Cmcm", "share_of_atoms": 0.121, "formation_energy_eV_per_atom": -2.263, "structure_is_from": "the Materials Project"}, {"formula": "O2", "share_of_atoms": 0.017}], "energy_above_that_mixture_meV_per_atom": 47}, "structure": {"cell": {"a": 4.876, "b": 7.432, "c": 8.025, "alpha": 90.96, "beta": 91.69, "gamma": 101.6}, "sites": [["Li", "1a", 0, 0, 0], ["Li", "1a", 0.2308, 0.319, 0.747], ["Li", "1a", 0.4846, 0.4704, 0.2207], ["Li", "1a", 0.7598, 0.8433, 0.5262], ["Ni", "1a", 0.1181, 0.1572, 0.3732], ["Ni", "1a", 0.6243, 0.6565, 0.8748], ["H", "1a", 0.0734, 0.6342, 0.4701], ["H", "1a", 0.1613, 0.6721, 0.2314], ["H", "1a", 0.584, 0.1396, 0.8602], ["P", "1a", 0.2555, 0.9128, 0.7196], ["P", "1a", 0.5009, 0.9063, 0.2025], ["P", "1a", 0.7355, 0.4098, 0.5429], ["P", "1a", 0.9892, 0.3939, 0.0237], ["O", "1a", 0.0165, 0.82, 0.8241], ["O", "1a", 0.0774, 0.3572, 0.2036], ["O", "1a", 0.1573, 0.9579, 0.5463], ["O", "1a", 0.2379, 0.4953, 0.9292], ["O", "1a", 0.2753, 0.0191, 0.1823], ["O", "1a", 0.3518, 0.7095, 0.2764], ["O", "1a", 0.3822, 0.1019, 0.8105], ["O", "1a", 0.4797, 0.7944, 0.6981], ["O", "1a", 0.5033, 0.3291, 0.4182], ["O", "1a", 0.6193, 0.4552, 0.7098], ["O", "1a", 0.6187, 0.861, 0.0359], ["O", "1a", 0.7302, 0.9809, 0.3304], ["O", "1a", 0.7753, 0.5234, 0.0504], ["O", "1a", 0.8704, 0.6064, 0.4649], ["O", "1a", 0.8652, 0.2143, 0.9311], ["O", "1a", 0.9664, 0.3014, 0.5611]], "relaxed_in": "r²SCAN+U (U = 2.4 eV on Ni)", "before_relaxation": {"source": "a calculated one from the Alexandria database", "space_group": "P1", "cell": {"a": 4.92, "b": 7.609, "c": 8.248, "alpha": 91.16, "beta": 91.07, "gamma": 102.92}, "sites": [["Li", "1a", 0, 0, 0], ["Li", "1a", 0.2172, 0.3139, 0.7416], ["Li", "1a", 0.4928, 0.4715, 0.2259], ["Li", "1a", 0.7391, 0.8333, 0.5258], ["Ni", "1a", 0.1066, 0.151, 0.3737], ["Ni", "1a", 0.6176, 0.6549, 0.8739], ["H", "1a", 0.0546, 0.6321, 0.4454], ["H", "1a", 0.1519, 0.6623, 0.2159], ["H", "1a", 0.568, 0.1375, 0.8592], ["P", "1a", 0.2429, 0.9121, 0.719], ["P", "1a", 0.489, 0.9024, 0.2068], ["P", "1a", 0.7244, 0.4063, 0.5366], ["P", "1a", 0.9821, 0.3887, 0.025], ["O", "1a", 0.0067, 0.8147, 0.8257], ["O", "1a", 0.0903, 0.3434, 0.1934], ["O", "1a", 0.1303, 0.9609, 0.5548], ["O", "1a", 0.2295, 0.4918, 0.926], ["O", "1a", 0.2612, 0.0093, 0.1885], ["O", "1a", 0.3312, 0.7037, 0.2756], ["O", "1a", 0.3648, 0.0998, 0.8134], ["O", "1a", 0.4688, 0.8038, 0.6959], ["O", "1a", 0.496, 0.3174, 0.4141], ["O", "1a", 0.6073, 0.4516, 0.6985], ["O", "1a", 0.6132, 0.8611, 0.0455], ["O", "1a", 0.7111, 0.9766, 0.3369], ["O", "1a", 0.7743, 0.5123, 0.0554], ["O", "1a", 0.8507, 0.6017, 0.4555], ["O", "1a", 0.8559, 0.2123, 0.9285], ["O", "1a", 0.9616, 0.3066, 0.5528]]}}, "notes_on_the_results": {"notes": ["Through their 5 O, Li1 and Li2 each share edges with 1 Li, 1 Ni and 1 P, and corners with 1 Li (Li–O–Li 120 to 123°), 1 Ni and 3 P. Through its 6 O, Li3 shares edges with 2 Ni and 2 P, and corners with 2 Li (Li–O–Li 102 to 123°) and 2 P. Through its 5 O, Li4 shares edges with 2 Ni and 1 P, and corners with 2 Li (Li–O–Li 102 to 120°) and 3 P. Through its 6 O, Ni1 shares edges with 2 Li, and corners with 2 Li and 6 P. Through its 6 O, Ni2 shares edges with 4 Li, and corners with 6 P. Through their 4 O, P1 and P4 each share edges with 2 Li, and corners with 2 Li and 3 Ni. Through its 4 O, P2 shares corners with 4 Li and 3 Ni. Through its 4 O, P3 shares an edge with 1 Li, and corners with 3 Li and 3 Ni.", "No other structure of this formula was found to lie lower.", "Occupations of the d shells' natural orbitals, out of 1 for each spin, with U = 2.4 eV on Ni: Ni1, majority 1.00 × 3, 0.99, 0.98 and minority 1.00 × 3, 0.12, 0.11; Ni2, majority 1.00 × 3, 0.99, 0.77 and minority 1.00 × 3, 0.21, 0.14.", "The electrons with a U may settle in several states, and this is the lowest that a search found in this cell."]}, "run_times": {"relaxation_and_ground_state": ["The learned potential PET-OMat, first guess at the structure, which DFT may not use (29 atoms): 18 s on 4 vCPUs (AMD EPYC).", "r²SCAN+U single point, 31 runs: from 9 s (29 atoms, 40 k-points, light settings) to 3.5 min (58 atoms, 80 k-points, spin-polarised) on 16 vCPUs, summing to 28 min.", "r²SCAN+U search for the lowest filling of the orbitals (29 atoms, 12 k-points, spin-polarised, light settings): 2.5 min on 4 vCPUs (Intel Xeon).", "r²SCAN+U search for the lowest filling of the orbitals (58 atoms, 8 k-points, spin-polarised, light settings): 40 s on 16 vCPUs (Intel Xeon).", "r²SCAN+U relaxation, 3 runs (spin-polarised): from 1.9 min (29 atoms, 72 k-points, 9 steps) to 2.7 min (29 atoms, 144 k-points, 12 steps) on 16 vCPUs (Intel Xeon), summing to 7.4 min.", "r²SCAN+U single point with band energies, 2 runs (58 atoms, 80 k-points, spin-polarised): 4.5 min (bands at 46 k-points) and 6.0 min (bands at 154 k-points) on 16 vCPUs (Intel Xeon).", "Together these used 13 vCPU-hours."]}}